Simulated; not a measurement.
{"material": "amorphous Al₀.₇Y₀.₃O₁.₅ on monolayer WSe₂", "family": "amorphous insulators on monolayer channels", "design": {"channel": "WSe2", "host": "Al", "guest": "Y", "share": 0.3, "nitrogen": 0}, "what": "one periodic stack of amorphous Al₀.₇Y₀.₃O₁.₅ and monolayer WSe₂, with two interfaces", "formula": "Al38W12Y16H8O85Se24", "method": "A stack is periodic, with one perfect trigonal prismatic sheet of 12 formula units between the two faces of a film of the insulator. The film was melted and quenched alone by the learned potential PET-MAD, with every mass set to 25 u, and four hydrogens on each face, which extra anions balance (two H₂O in an oxide). Restraints kept it within 21 Å, the anions apart, and each hydrogen on an anion near its face. That potential, with D3's dispersion, laid the sheet on the film and set the stack's height. Then r²SCAN+rVV10 relaxed its atoms for up to about eight steps at Γ, and r²SCAN at one other k-point lined up the sheet and the film's middle by the potentials at their atoms. The insulator's edges are medians over 6 cells of the glass alone, which PET-MAD quenched and r²SCAN relaxed. They are from PBE0 with 1/ε∞ of exact exchange, in one snapshot of PET-MAD's zero-point and 300 K vibrations. The sheet is cut from the 2H crystal, as r²SCAN+rVV10 relaxes that. Its edges are the free sheet's in HSE06, each moved as spin–orbit coupling moves r²SCAN's. The code is our DFT code, but for the crystal, the spin–orbit shifts and the glass's ε∞, which are VASP's.", "check_against_measurements": {"summary": "This method failed its check, against 20 barriers for holes by photoemission on MoS₂ and WS₂ of one or more layers. A change of insulator was 1.31 eV off (root mean square), where 0.5 was allowed and predicting no change gives 1.28. The values were 1.0 eV off, and the worst, one each of TiO₂ and ZnO, 2.5 eV. Three changes of channel on silica were 0.95 eV off, against 0.57. Six conduction edges by internal photoemission were from 0.4 eV too low to 1.4 eV too high. These figures are from before hydrogen was tethered to the anions in the melt. The channel's gap, which the barrier for electrons subtracts, is unchecked, as are the density, the permittivity and the bonds.", "properties": {}}, "caveats": ["The barriers rest on the dipoles of the film's faces, which the potential and the assumed amount of hydrogen set, and the standard errors leave that out. The potential feels no long-range field, and nothing keeps a film unpolarised. So a stack's barriers are for the film's middle, between faces whose own can differ by 2 eV. An insulator that is grown on a sheet may meet it quite differently, and its screening of the sheet's gap isn't included.", "A stack has a gap if r²SCAN gives it over 0.3 eV at its one k-point. The others are averaged in, and the mean is unsound if they are the majority.", "By our own rule, a cell is partly crystallised if its cations' strongest Bragg peak is over half a perfect crystal's. Glassy ones have 0.15 to 0.4 of it, and some lie between.", "The hybrid's gaps of these glasses can miss those of real films by about 2 eV either way. Silica's is 9.9 eV against a measured 8.9 (Afanas'ev and Stesmans, 2000).", "The quick quench leaves defects in some films, such as molecules of water, or silicon with under four anions."], "this_stack": {"electron_barrier_ev": 1.697, "hole_barrier_ev": 3.116, "r2scan_gap_at_one_k_point_ev": 2.299}, "mean_of_all_stacks": {"electron_barrier_ev": 1.811, "hole_barrier_ev": 3.004, "percent_with_a_gap": 100.0}, "partly_crystallised": false, "strongest_bragg_peak_of_the_cations": 0.186, "closest_pair_across_without_hydrogen": {"atoms": "Se–O", "angstrom": 2.99}, "hydrogens_on_no_anion": 0, "oxygens_with_two_or_more_hydrogens": 0, "quench_ps": 13.8, "structure_from_learned_potential": {"lattice_angstrom": [[11.424, 0.0, 0.0], [-5.712, 9.894, 0.0], [0.0, 0.0, 26.721]], "sites_fractional": [["W", 0.1352, 0.6512, 0.0666], ["Se", 0.8022, 0.3189, 0.0028], ["Se", 0.8008, 0.3182, 0.1269], ["W", 0.3019, 0.9851, 0.0656], ["Se", 0.9695, 0.6524, 0.0045], ["Se", 0.9675, 0.6516, 0.1281], ["W", 0.1357, 0.1515, 0.065], ["Se", 0.8022, 0.8175, 0.0025], ["Se", 0.8012, 0.8186, 0.1273], ["W", 0.3025, 0.4845, 0.0657], ["Se", 0.9685, 0.1517, 0.0028], ["Se", 0.9672, 0.1497, 0.1263], ["W", 0.4688, 0.8179, 0.0654], ["Se", 0.1346, 0.4844, 0.0043], ["Se", 0.1343, 0.4826, 0.128], ["W", 0.4691, 0.3187, 0.0648], ["Se", 0.1355, 0.9847, 0.0031], ["Se", 0.1357, 0.9864, 0.1278], ["W", 0.635, 0.6513, 0.0649], ["Se", 0.302, 0.3187, 0.0027], ["Se", 0.3022, 0.3174, 0.1272], ["W", 0.8005, 0.9837, 0.0644], ["Se", 0.4675, 0.6506, 0.003], ["Se", 0.469, 0.6514, 0.1277], ["W", 0.6346, 0.1512, 0.0648], ["Se", 0.3005, 0.8168, 0.0041], ["Se", 0.3029, 0.819, 0.128], ["W", 0.8009, 0.4851, 0.0655], ["Se", 0.468, 0.1509, 0.0027], ["Se", 0.469, 0.1525, 0.1273], ["W", 0.9687, 0.8192, 0.0657], ["Se", 0.6358, 0.4852, 0.0025], ["Se", 0.6344, 0.485, 0.1276], ["W", 0.9673, 0.3173, 0.0653], ["Se", 0.634, 0.9841, 0.0024], ["Se", 0.6359, 0.9855, 0.1272], ["Al", 0.6491, 0.3703, 0.6025], ["Y", 0.4117, 0.6824, 0.8508], ["Al", 0.2964, 0.7618, 0.3748], ["O", 0.0237, 0.2481, 0.3159], ["Al", 0.0611, 0.1383, 0.2798], ["Y", 0.5872, 0.095, 0.3796], ["Al", 0.1578, 0.3981, 0.699], ["Y", 0.677, 0.3596, 0.4541], ["O", 0.5033, 0.7906, 0.709], ["O", 0.6145, 0.0127, 0.753], ["O", 0.8957, 0.0059, 0.8796], ["O", 0.6883, 0.1674, 0.4562], ["Al", 0.7843, 0.6703, 0.4015], ["Al", 0.5061, 0.6637, 0.6683], ["Y", 0.2075, 0.5874, 0.6049], ["O", 0.7097, 0.7373, 0.535], ["O", 0.5308, 0.7018, 0.4584], ["O", 0.0566, 0.1845, 0.8219], ["O", 0.645, 0.3024, 0.3713], ["Y", 0.9912, 0.657, 0.5067], ["O", 0.4529, 0.1956, 0.4548], ["Al", 0.8754, 0.2532, 0.2985], ["O", 0.9326, 0.5285, 0.7281], ["O", 0.8948, 0.4555, 0.4699], ["O", 0.1823, 0.0125, 0.6596], ["O", 0.1379, 0.7214, 0.342], ["O", 0.0001, 0.3279, 0.8927], ["O", 0.1635, 0.8773, 0.8389], ["O", 0.5946, 0.7696, 0.8903], ["O", 0.6428, 0.7586, 0.6268], ["O", 0.3567, 0.9442, 0.3789], ["Al", 0.9163, 0.6193, 0.6242], ["Al", 0.7413, 0.9391, 0.6326], ["O", 0.6409, 0.3162, 0.541], ["O", 0.0351, 0.5105, 0.5537], ["Al", 0.6883, 0.6702, 0.8013], ["O", 0.8014, 0.4509, 0.6368], ["O", 0.5598, 0.2471, 0.6488], ["O", 0.9507, 0.9909, 0.4906], ["Y", 0.9841, 0.6833, 0.8049], ["Al", 0.7355, 0.6822, 0.5978], ["O", 0.2329, 0.0781, 0.7683], ["O", 0.9433, 0.5779, 0.8871], ["O", 0.8809, 0.4129, 0.3098], ["O", 0.5156, 0.5565, 0.8074], ["Al", 0.4871, 0.6498, 0.3917], ["Al", 0.3365, 0.9194, 0.8351], ["O", 0.3108, 0.6414, 0.5276], ["O", 0.9917, 0.8914, 0.7474], ["O", 0.1308, 0.3967, 0.4765], ["O", 0.3669, 0.8103, 0.7952], ["O", 0.4435, 0.7543, 0.3576], ["Al", 0.448, 0.4495, 0.7539], ["Al", 0.2749, 0.5695, 0.466], ["O", 0.8452, 0.711, 0.6557], ["O", 0.778, 0.6422, 0.754], ["O", 0.1683, 0.1929, 0.5288], ["O", 0.8706, 0.6612, 0.5678], ["O", 0.6799, 0.9631, 0.4154], ["Y", 0.6932, 0.4216, 0.7088], ["Al", 0.6548, 0.141, 0.7982], ["O", 0.9052, 0.2164, 0.5141], ["O", 0.16, 0.0892, 0.3117], ["O", 0.0641, 0.4761, 0.3827], ["Al", 0.4376, 0.4558, 0.595], ["O", 0.7418, 0.2983, 0.7656], ["O", 0.4906, 0.3183, 0.7522], ["Y", 0.3804, 0.0382, 0.631], ["O", 0.7679, 0.1391, 0.8391], ["O", 0.349, 0.2801, 0.6029], ["O", 0.8843, 0.9748, 0.5945], ["O", 0.4737, 0.0905, 0.8123], ["O", 0.344, 0.822, 0.6028], ["O", 0.1951, 0.5654, 0.6931], ["O", 0.8658, 0.219, 0.2343], ["O", 0.2715, 0.384, 0.7439], ["O", 0.6619, 0.5496, 0.4484], ["Al", 0.9841, 0.3954, 0.5047], ["Al", 0.5915, 0.6079, 0.4939], ["O", 0.3863, 0.0076, 0.7173], ["Y", 0.3212, 0.9781, 0.4614], ["O", 0.1549, 0.9912, 0.4274], ["O", 0.3987, 0.8774, 0.8884], ["Al", 0.8045, 0.1083, 0.4578], ["O", 0.2489, 0.4508, 0.8405], ["Al", 0.7354, 0.4255, 0.3268], ["Al", 0.1614, 0.9456, 0.721], ["Al", 0.9211, 0.3954, 0.7653], ["O", 0.4073, 0.0734, 0.551], ["Al", 0.4056, 0.1431, 0.7613], ["O", 0.888, 0.99, 0.2739], ["O", 0.8296, 0.7538, 0.8448], ["Al", 0.0946, 0.6395, 0.7018], ["O", 0.1254, 0.2137, 0.2225], ["Al", 0.6658, 0.8959, 0.7414], ["O", 0.2081, 0.6143, 0.894], ["O", 0.9133, 0.8775, 0.3777], ["Al", 0.8213, 0.9152, 0.5341], ["O", 0.3372, 0.5053, 0.4129], ["Al", 0.3321, 0.8054, 0.5376], ["Y", 0.0528, 0.9924, 0.8218], ["O", 0.7877, 0.9122, 0.6981], ["O", 0.9671, 0.1633, 0.4285], ["Y", 0.1271, 0.3428, 0.3867], ["Y", 0.6248, 0.105, 0.5449], ["Al", 0.0457, 0.1953, 0.4914], ["Y", 0.7592, 0.9176, 0.3454], ["Al", 0.9837, 0.916, 0.4399], ["O", 0.3801, 0.5512, 0.627], ["O", 0.912, 0.7427, 0.4509], ["Y", 0.1442, 0.9283, 0.3506], ["O", 0.1421, 0.7833, 0.7374], ["Al", 0.5797, 0.8699, 0.468], ["O", 0.6525, 0.6942, 0.3701], ["O", 0.5404, 0.5588, 0.7057], ["Al", 0.995, 0.5558, 0.351], ["Y", 0.3848, 0.2479, 0.5221], ["Al", 0.035, 0.4898, 0.8788], ["O", 0.6104, 0.5066, 0.6074], ["O", 0.6937, 0.8309, 0.7958], ["O", 0.4615, 0.4742, 0.5279], ["O", 0.1947, 0.8214, 0.5158], ["O", 0.1127, 0.3085, 0.6447], ["O", 0.6651, 0.0297, 0.6136], ["O", 0.6572, 0.444, 0.2756], ["O", 0.0791, 0.671, 0.6396], ["Y", 0.1265, 0.1481, 0.612], ["Al", 0.9205, 0.1695, 0.8635], ["Al", 0.8467, 0.7897, 0.7114], ["Al", 0.7526, 0.8548, 0.8655], ["O", 0.7162, 0.9726, 0.5082], ["O", 0.0133, 0.5028, 0.8143], ["O", 0.0306, 0.3351, 0.7483], ["O", 0.4697, 0.9147, 0.4964], ["Al", 0.1508, 0.3374, 0.7928], ["O", 0.2638, 0.7028, 0.4362], ["O", 0.7397, 0.1096, 0.3288], ["O", 0.8454, 0.5777, 0.3638], ["Al", 0.4383, 0.8918, 0.7383], ["H", 0.564, 0.42, 0.2752], ["H", 0.8118, 0.2408, 0.213], ["H", 0.848, 0.0161, 0.2472], ["H", 0.081, 0.2623, 0.2121], ["H", 0.4679, 0.9389, 0.9109], ["H", 0.9301, 0.6132, 0.9181], ["H", 0.2001, 0.4118, 0.8716], ["H", 0.2207, 0.6906, 0.9137]]}, "structure_after_r2scan": {"lattice_angstrom": [[11.424, 0.0, 0.0], [-5.712, 9.894, 0.0], [0.0, 0.0, 26.721]], "sites_fractional": [["W", 0.0877, 0.6508, 0.0627], ["Se", 0.7545, 0.3181, 0.9988], ["Se", 0.7533, 0.3166, 0.1241], ["W", 0.2538, 0.9842, 0.0614], ["Se", 0.9209, 0.6523, 0.0011], ["Se", 0.9201, 0.6511, 0.1247], ["W", 0.0887, 0.1516, 0.0608], ["Se", 0.7561, 0.8178, 0.999], ["Se", 0.7536, 0.8176, 0.1242], ["W", 0.2544, 0.4842, 0.0608], ["Se", 0.9205, 0.1509, 0.9987], ["Se", 0.9217, 0.1497, 0.1233], ["W", 0.4208, 0.8174, 0.0612], ["Se", 0.0852, 0.4841, 0.9999], ["Se", 0.0879, 0.4826, 0.1243], ["W", 0.4214, 0.3184, 0.0604], ["Se", 0.0876, 0.9839, 0.9987], ["Se", 0.0891, 0.987, 0.1244], ["W", 0.5883, 0.651, 0.061], ["Se", 0.2544, 0.3182, 0.9977], ["Se", 0.2558, 0.3184, 0.1229], ["W", 0.7546, 0.9837, 0.0612], ["Se", 0.4215, 0.6511, 0.9985], ["Se", 0.4209, 0.6505, 0.1234], ["W", 0.5877, 0.151, 0.0611], ["Se", 0.2523, 0.8162, 0.9995], ["Se", 0.2553, 0.8185, 0.1243], ["W", 0.7531, 0.4835, 0.0619], ["Se", 0.4206, 0.15, 0.9984], ["Se", 0.4211, 0.152, 0.1234], ["W", 0.9218, 0.8197, 0.0623], ["Se", 0.5891, 0.4852, 0.9983], ["Se", 0.5862, 0.4838, 0.1238], ["W", 0.9199, 0.3165, 0.0616], ["Se", 0.5882, 0.9844, 0.9989], ["Se", 0.5878, 0.9842, 0.1236], ["Al", 0.6608, 0.3728, 0.6036], ["Y", 0.4246, 0.678, 0.8519], ["Al", 0.3081, 0.765, 0.3749], ["O", 0.0315, 0.249, 0.3159], ["Al", 0.0628, 0.1357, 0.2791], ["Y", 0.5976, 0.0982, 0.3821], ["Al", 0.1717, 0.3969, 0.6999], ["Y", 0.6899, 0.3624, 0.4554], ["O", 0.5177, 0.79, 0.7102], ["O", 0.6283, 0.011, 0.7549], ["O", 0.9094, 0.0032, 0.8812], ["O", 0.7045, 0.172, 0.4579], ["Al", 0.7957, 0.6743, 0.4023], ["Al", 0.5195, 0.663, 0.6692], ["Y", 0.222, 0.5917, 0.6058], ["O", 0.7214, 0.7385, 0.5358], ["O", 0.5426, 0.7042, 0.4595], ["O", 0.0688, 0.1811, 0.8224], ["O", 0.6569, 0.3056, 0.3734], ["Y", 0.0038, 0.6594, 0.5072], ["O", 0.467, 0.1908, 0.4558], ["Al", 0.8824, 0.2544, 0.2996], ["O", 0.9461, 0.5263, 0.7289], ["O", 0.9068, 0.4571, 0.4717], ["O", 0.1962, 0.0137, 0.6617], ["O", 0.1491, 0.7223, 0.3425], ["O", 0.0146, 0.326, 0.8928], ["O", 0.1775, 0.8739, 0.8406], ["O", 0.6075, 0.7649, 0.8907], ["O", 0.6559, 0.7597, 0.6276], ["O", 0.3666, 0.9461, 0.3791], ["Al", 0.9306, 0.6222, 0.6251], ["Al", 0.754, 0.9399, 0.6338], ["O", 0.6492, 0.3179, 0.5419], ["O", 0.0476, 0.5124, 0.5552], ["Al", 0.7023, 0.6677, 0.8026], ["O", 0.8137, 0.4538, 0.6372], ["O", 0.5735, 0.2488, 0.6498], ["O", 0.9616, 0.993, 0.4913], ["Y", 0.9979, 0.6818, 0.8066], ["Al", 0.7492, 0.6846, 0.5987], ["O", 0.2468, 0.0766, 0.7703], ["O", 0.9569, 0.5773, 0.8875], ["O", 0.8912, 0.4156, 0.3114], ["O", 0.5295, 0.5542, 0.8078], ["Al", 0.498, 0.6524, 0.3928], ["Al", 0.3503, 0.9162, 0.8367], ["O", 0.3232, 0.6461, 0.528], ["O", 0.0044, 0.8903, 0.7496], ["O", 0.1433, 0.4, 0.4778], ["O", 0.3798, 0.808, 0.7961], ["O", 0.4577, 0.7602, 0.3591], ["Al", 0.4616, 0.448, 0.7543], ["Al", 0.2846, 0.5736, 0.4664], ["O", 0.8592, 0.7138, 0.6566], ["O", 0.7921, 0.6409, 0.7549], ["O", 0.1822, 0.1939, 0.5291], ["O", 0.885, 0.6648, 0.5687], ["O", 0.6922, 0.9655, 0.4172], ["Y", 0.7071, 0.4195, 0.7099], ["Al", 0.6683, 0.1392, 0.8001], ["O", 0.9193, 0.2182, 0.5156], ["O", 0.1619, 0.0846, 0.3097], ["O", 0.0732, 0.4767, 0.3842], ["Al", 0.4493, 0.4565, 0.595], ["O", 0.7553, 0.2957, 0.7669], ["O", 0.5045, 0.3168, 0.7531], ["Y", 0.394, 0.0394, 0.633], ["O", 0.7799, 0.1348, 0.841], ["O", 0.3628, 0.2808, 0.6035], ["O", 0.8965, 0.974, 0.5954], ["O", 0.4873, 0.0882, 0.8139], ["O", 0.3578, 0.8246, 0.6042], ["O", 0.208, 0.5642, 0.6939], ["O", 0.8657, 0.2229, 0.2353], ["O", 0.2851, 0.3829, 0.7448], ["O", 0.6738, 0.5522, 0.4493], ["Al", 0.9962, 0.397, 0.5064], ["Al", 0.6025, 0.6093, 0.4949], ["O", 0.4008, 0.0067, 0.7189], ["Y", 0.3277, 0.9742, 0.4608], ["O", 0.1643, 0.992, 0.4266], ["O", 0.4132, 0.8738, 0.8896], ["Al", 0.8182, 0.1099, 0.4592], ["O", 0.2633, 0.4465, 0.8417], ["Al", 0.7462, 0.4286, 0.3287], ["Al", 0.1734, 0.945, 0.7231], ["Al", 0.9346, 0.3934, 0.7663], ["O", 0.4191, 0.0728, 0.553], ["Al", 0.4193, 0.1417, 0.763], ["O", 0.8891, 0.989, 0.2752], ["O", 0.843, 0.7507, 0.8463], ["Al", 0.1081, 0.6389, 0.7032], ["O", 0.1136, 0.2042, 0.2201], ["Al", 0.6799, 0.8949, 0.743], ["O", 0.2207, 0.6129, 0.8937], ["O", 0.9186, 0.8768, 0.3787], ["Al", 0.8329, 0.9165, 0.535], ["O", 0.3464, 0.5096, 0.413], ["Al", 0.3459, 0.8105, 0.539], ["Y", 0.067, 0.9902, 0.8251], ["O", 0.8013, 0.9122, 0.6992], ["O", 0.9809, 0.1667, 0.4296], ["Y", 0.1375, 0.3439, 0.3867], ["Y", 0.6369, 0.1078, 0.5458], ["Al", 0.0601, 0.1992, 0.4924], ["Y", 0.7626, 0.9162, 0.346], ["Al", 0.9938, 0.9182, 0.4402], ["O", 0.3935, 0.5529, 0.6272], ["O", 0.9238, 0.7453, 0.452], ["Y", 0.1529, 0.9287, 0.3496], ["O", 0.1549, 0.7827, 0.7385], ["Al", 0.5914, 0.8721, 0.4695], ["O", 0.6613, 0.6937, 0.3709], ["O", 0.5532, 0.5571, 0.7059], ["Al", 0.0056, 0.5576, 0.3523], ["Y", 0.3993, 0.246, 0.5232], ["Al", 0.0474, 0.488, 0.8801], ["O", 0.6226, 0.5089, 0.6073], ["O", 0.7097, 0.8296, 0.7968], ["O", 0.4723, 0.4737, 0.5279], ["O", 0.2066, 0.8237, 0.5174], ["O", 0.127, 0.3061, 0.6457], ["O", 0.6787, 0.0313, 0.6141], ["O", 0.6645, 0.4461, 0.2783], ["O", 0.0926, 0.6724, 0.6413], ["Y", 0.1409, 0.1471, 0.6129], ["Al", 0.9339, 0.1662, 0.8648], ["Al", 0.8603, 0.7895, 0.7129], ["Al", 0.7665, 0.852, 0.8669], ["O", 0.7278, 0.9743, 0.5096], ["O", 0.0262, 0.5008, 0.8153], ["O", 0.0446, 0.3338, 0.7492], ["O", 0.4817, 0.9179, 0.497], ["Al", 0.1641, 0.3344, 0.7938], ["O", 0.2739, 0.7078, 0.4366], ["O", 0.7484, 0.1116, 0.3309], ["O", 0.857, 0.5809, 0.365], ["Al", 0.4526, 0.8909, 0.7397], ["H", 0.5696, 0.4136, 0.2768], ["H", 0.817, 0.2536, 0.2151], ["H", 0.8481, 0.0123, 0.248], ["H", 0.0624, 0.2472, 0.2109], ["H", 0.4898, 0.9346, 0.9095], ["H", 0.9385, 0.6125, 0.9174], ["H", 0.2116, 0.4088, 0.8724], ["H", 0.2336, 0.691, 0.9124]]}, "definitions": "The barrier for holes is the channel's valence edge less the insulator's, and that for electrons is the insulator's conduction edge less the channel's. By our own rule, the glass's valence edge passes over one filled level for every 20 anions, which in oxides usually puts it 0.2 to 0.7 eV under the highest, and with nitrogen can put it further. Its conduction edge passes over up to as many empty levels that are spread over fewer than ten atoms.", "run_times": ["r²SCAN and HSE06 on the channel in our DFT code, 2 runs (3 to 12 atoms): 24 to 45 s each on 16 vCPUs (AMD EPYC, Intel Xeon).", "melt, quench and vibrations of the glass with PET-MAD, 6 runs (115 atoms): 1,015 to 2,264 s each on 4 vCPUs (AMD EPYC, Intel Xeon).", "r²SCAN relaxation of the glass in our DFT code, 6 runs (115 atoms): 102 to 998 s each on 16 vCPUs (AMD EPYC, Intel Xeon).", "levels of the glass in our DFT code, once with HSE06 and twice with dielectric-dependent PBE0, 6 runs (115 atoms): 194 to 282 s each on 16 vCPUs (AMD EPYC, Intel Xeon).", "melt and quench of the film with PET-MAD, 16 runs (147 atoms): 1,697 to 2,931 s each on 4 vCPUs (AMD EPYC).", "relaxation of the sheet on the film with PET-MAD and D3, 16 runs (183 atoms): 533 to 839 s each on 4 vCPUs (AMD EPYC).", "r²SCAN+rVV10 relaxation of the stack in our DFT code, 16 runs (183 atoms): 62 to 148 s each on 16 vCPUs (AMD EPYC, Intel Xeon)."]}